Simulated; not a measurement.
{"material": "amorphous Ti₄₄Si₃₃Ta₂₃ oxide", "nominal_atomic_percent": {"O": 67.9, "Si": 10.59, "Ta": 7.38, "Ti": 14.13}, "how_its_cells_were_made": "The learned potential PET-MAD-S 1.6 cooled 6 melts of about 100 atoms (starting temperature 3600 to 4300 K) at 80 to 94 K/ps, with its pressure corrected to DFT's, to 45% of their starting temperature, and then to 300 K in a few ps. VASP, in r²SCAN+rVV10 without spin, then relaxed each glass's atoms and volume at 0 K. Springs kept the hot anions from pairing. So fast a quench leaves more disorder than a real glass has, and the composition may really crystallise or unmix.", "cell": "Number 4 of 6. One cell's values scatter about the glass's.", "atoms_in_the_cell": {"O": 70, "Si": 11, "Ta": 8, "Ti": 14}, "structure": {"method": "A learned potential's quench, last relaxed in r²SCAN+rVV10 by our DFT code.", "cubic_cell_side_angstrom": 11.218, "positions_angstrom": {"O": [[6.69, 8.75, 6.47], [5.16, 2.51, 5.83], [8.24, 1.74, 4.62], [6.83, 8.91, 3.8], [1.36, 10.38, 5.14], [4.74, 2.95, 10.08], [1.78, 1.94, 4.41], [9.44, 1.48, 2.25], [7.2, 3.84, 5.47], [0.87, 2.86, 6.85], [7.48, 7.5, 8.6], [0.25, 7.04, 9.29], [6.67, 3.46, 3.03], [10.04, 7.53, 1.93], [10.67, 1.01, 4.52], [7.26, 8.31, 0.82], [3.99, 1.09, 0.48], [9.7, 4.05, 0.62], [11.04, 7.57, 6.92], [1.24, 3.56, 0.81], [1.33, 9.95, 7.79], [8.23, 10.93, 7.1], [0.12, 10.12, 2.55], [0.86, 4.26, 9.52], [7.58, 10.07, 9.63], [2.03, 7.94, 2.02], [0.25, 10.41, 10.76], [11.06, 3.55, 3.35], [6.29, 10.69, 1.5], [1.77, 1.83, 9.71], [7.91, 5.65, 1.51], [9.89, 3.66, 5.74], [6.14, 4.0, 8.16], [2.4, 6.15, 7.59], [3.63, 10.69, 6.41], [9.3, 5.72, 7.68], [5.31, 8.74, 9.96], [4.61, 7.82, 5.07], [8.54, 10.64, 3.7], [9.89, 9.18, 8.65], [10.81, 0.86, 8.45], [10.25, 1.67, 11.17], [4.55, 8.77, 2.68], [5.9, 6.46, 3.28], [9.76, 3.29, 8.89], [5.2, 1.36, 3.13], [3.56, 9.58, 0.51], [2.73, 8.3, 9.44], [5.37, 5.5, 10.16], [2.45, 8.29, 6.41], [2.97, 10.95, 2.9], [5.96, 0.35, 8.12], [2.8, 5.29, 10.86], [4.88, 4.68, 1.3], [4.24, 7.11, 0.73], [6.26, 0.24, 5.33], [4.27, 5.15, 5.78], [8.07, 1.31, 9.36], [9.48, 6.36, 5.06], [6.94, 6.05, 6.41], [0.27, 5.9, 0.4], [0.25, 7.88, 4.33], [3.67, 10.81, 9.49], [3.76, 1.77, 7.86], [7.29, 3.68, 10.54], [4.98, 7.13, 7.68], [9.27, 8.93, 5.51], [9.06, 6.96, 10.42], [9.07, 10.29, 1.06], [0.72, 1.18, 1.89]], "Si": [[10.33, 7.7, 5.47], [9.24, 0.89, 3.72], [4.27, 5.62, 0.14], [6.53, 7.35, 7.3], [2.22, 9.89, 6.41], [5.92, 4.01, 9.76], [5.49, 7.95, 3.76], [1.28, 4.8, 10.97], [3.51, 8.28, 1.52], [3.79, 9.31, 10.07], [7.5, 0.05, 8.53]], "Ta": [[7.68, 10.0, 5.51], [4.55, 0.13, 1.9], [3.57, 1.48, 9.71], [0.34, 2.65, 8.59], [1.35, 0.35, 3.63], [9.58, 6.11, 0.73], [10.89, 2.87, 1.61], [6.43, 2.19, 4.43]], "Ti": [[5.75, 4.38, 6.45], [8.75, 5.09, 6.12], [7.65, 9.62, 1.98], [3.76, 6.8, 6.39], [0.07, 2.78, 5.08], [11.16, 10.4, 8.93], [6.38, 5.05, 2.26], [4.84, 0.78, 6.76], [8.84, 2.67, 10.27], [0.33, 8.32, 2.61], [7.06, 8.47, 10.18], [9.87, 7.29, 8.59], [1.57, 7.59, 8.11], [10.62, 11.21, 0.9]]}}, "density": {"method": "The volume that VASP's r²SCAN+rVV10 gave after the learned potential's quench.", "known_error": "It was 4% from the measured density (root mean square) in 45 oxide glasses and dense films.", "g_per_cm3": 4.17}, "thermal_conductivity": {"method": "Calculated by the harmonic theory of Allen and Feldman, in r²SCAN+rVV10 without spin, by our plane-wave PAW DFT code. That relaxed the cell's atoms again at its volume, to 0.003 eV/Å, and found its force constants by perturbation theory, at 500 eV and Γ. They were interpolated to 4×4×4 wavevectors, with the long-ranged forces of the Born charges. A mode's diffusivity sums its couplings to the others by the heat flux, and we gave that sum's delta function a Gaussian's standard deviation of 1.2 meV, which is four spacings of the lower half of the modes. The modes have Bose–Einstein statistics, and the structure is frozen at every temperature. Anharmonicity, the long free paths of sound waves, any electrons' heat and a film's interfaces are left out.", "known_error": "It usually reads low, and it failed its check on films. For about 55 bulk oxide glasses at room temperature, it gave a median 0.8 of the measured value, and 0.65 to 1.1 for eight in ten. About a quarter of those were measured as diffusivities, which we multiplied by our own heat capacities. For 19 oxide and nitride films the median was 0.8 too, but that range was 0.5 to 1.6, and it predicted the changes between one laboratory's films no better than assuming none. In–Zn and In–Ga–Zn oxides read 0.45 to 0.75, and no oxide of Hf or Zr could be checked. Other temperatures are nearly unchecked, and the cold values can be much lower still, as Si₃N₄'s was at 100 K.", "at_300_k_w_per_m_k": 0.759, "along_x_y_and_z_at_300_k_w_per_m_k": [0.807, 0.7, 0.771], "by_temperature_w_per_m_k": {"100 K": 0.382, "150 K": 0.525, "200 K": 0.627, "250 K": 0.702, "300 K": 0.759, "400 K": 0.839, "500 K": 0.888, "600 K": 0.919}}, "dielectric_response": {"method": "Perturbation theory in r²SCAN+rVV10 by our DFT code, on a shifted 2×2×2 mesh, with the ions' part from the harmonic modes at Γ. One soft mode can dominate that part in a cell.", "known_error": "These weren't themselves checked against measurements. In 356 oxide cells both constants were a median 2% above those of a method in VASP, whose static constant erred by about 25% against measured oxides. That one was 1.6 to 1.8 times too high for five of nine films with much La or Zr, and only 0.4 to 0.6 of the four highest measured constants, those of Nb₂O₅, SrTa₂O₆, LaLuO₃ and a bismuth borate.", "electronic_dielectric_constant": 3.67, "static_dielectric_constant": 12.0, "mean_born_charges_e": {"O": -2.23, "Si": 3.94, "Ta": 5.93, "Ti": 4.66}}, "run_times": ["r²SCAN+rVV10 relaxation, perturbation theory with a field and Allen–Feldman sums in our DFT code (103 atoms): 657 s on 16 vCPUs (AMD EPYC)."]}